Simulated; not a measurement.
{"formula": "Ba2Sb3", "space_group": "P2_1/c", "property": "band gap under pressure", "method": {"name": "r²SCAN+rVV10, from cells of slightly less and more volume with the shape and atoms relaxed, at 0 K", "program": "dft", "known_error": "In our tests of r²SCAN on nine mostly stiff crystals without moments, the gap's dE/d ln V was on average 1.0 eV from the measured one and its dE/dP 7 meV per GPa, though a soft crystal's error per GPa can be many times that."}, "notes": ["The slopes leave out spin–orbit coupling, which can change them.", "The remaining notes are on the crystal's structure and ground state.", "Without spin–orbit coupling, a narrow gap in r²SCAN+rVV10 of a compound of Sb, Te, Hg or Tl can be too wide as well as too narrow."], "caution": "Some of these results are doubtful; see the notes after them.", "structure": {"cell": {"a": 6.969, "b": 13.516, "c": 15.881, "beta": 90.25}, "sites": [["Ba", "4e", 0.024, 0.2273, 0.2387], ["Ba", "4e", 0.2478, 0.6229, 0.0077], ["Ba", "4e", 0.2514, 0.126, 0.9922], ["Ba", "4e", 0.4731, 0.5246, 0.2446], ["Sb", "4e", 0.0007, 0.0205, 0.6683], ["Sb", "4e", 0.1024, 0.5484, 0.6581], ["Sb", "4e", 0.2416, 0.1162, 0.4197], ["Sb", "4e", 0.2599, 0.6336, 0.4287], ["Sb", "4e", 0.411, 0.7056, 0.6652], ["Sb", "4e", 0.4935, 0.2295, 0.6593]], "relaxed_in": "r²SCAN+rVV10", "starting_structure": "a calculated one from the Materials Project"}, "values": {"gap_slope_with_pressure_meV_per_GPa": -29.2, "gap_slope_with_log_volume_eV": 0.94, "least_direct_gap_slope_with_log_volume_eV": 0.83, "hydrostatic_bulk_modulus_GPa": 32.3}, "ground_state": {"method": "r²SCAN+rVV10", "program": "dft", "energy_above_hull_meV_per_atom": 0, "band_gap_eV": 0.52, "band_gap_with_spin_orbit_eV": 0.5, "magnetic_order": "none"}, "notes_on_the_results": {"notes": ["With 2% less and more volume (steps of 0.02 in ln V), and the shape and atoms relaxed, the pressure changes by +0.68 and −0.62 GPa, which is a bulk modulus of 32.3 GPa. Each 1% of volume changes a by 0.32%, b by 0.32% and c by 0.36%, and the angles too.", "The r²SCAN+rVV10 gap changes by −19 meV when squeezed and by +19 meV when stretched, so dE/d ln V is 0.94 eV and dE/dP is −29.2 meV per GPa.", "The least direct gap changes by −17 meV when squeezed and by +16 meV when stretched, so its dE/d ln V is 0.83 eV and its dE/dP is −25.8 meV per GPa.", "A slope of under 1 eV in the volume is within the method's error, so even its sign is unsure."]}, "run_times": {"this_property": ["r²SCAN+rVV10 relaxation in a fixed cell, 7 runs (40 atoms, 36 k-points): from 58 s (1 step) to 3.7 min (5 steps) on 16 vCPUs (Intel Xeon), summing to 15 min.", "r²SCAN+rVV10 single point with band energies, 3 runs (40 atoms, 16 k-points, bands at 20 k-points): 52 to 92 s each on 16 vCPUs (Intel Xeon), summing to 3.7 min.", "Together these used 5.1 vCPU-hours."]}}